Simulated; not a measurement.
{"formula": "Pd2ZrIn", "space_group": "Fm-3m", "property": "relaxed structure and ground state", "method": {"name": "AM05", "program": "VASP 6.6.1", "in_general": "The crystal is relaxed with density functional theory in VASP, a plane-wave PAW code, using AM05, a GGA functional, with spin. DFT starts from a learned potential's guess (PET-MAD or PET-OMat) where that lies near the starting structure, and from the starting structure too where the guess goes far. A few collinear magnetic orders are tried wherever a moment survives, and the relaxation keeps the starting symmetry unless such an order lowers it. All this is at 0 K, for perfectly ordered crystals, without zero-point energy, spin–orbit coupling, a Hubbard U or long-range dispersion forces. VASP gives the energies, forces and stresses, and our own optimiser moves the atoms and the cell, with the stress corrected for the finite cutoff."}, "structure": {"cell": {"a": 6.528}, "sites": [["Pd", "8c", 0.25, 0.25, 0.25], ["Zr", "4a", 0, 0, 0], ["In", "4b", 0.5, 0.5, 0.5]], "relaxed_in": "AM05", "starting_structure": "a calculated one from the Materials Cloud three-dimensional crystals database, as copied in the data set Massive Atomic Diversity", "before_relaxation": {"space_group": "Fm-3m", "cell": {"a": 6.531}, "sites": [["Pd", "8c", 0.25, 0.25, 0.25], ["Zr", "4a", 0, 0, 0], ["In", "4b", 0.5, 0.5, 0.5]]}}, "values": {"volume_Å3_per_atom": 17.39, "density_g_per_cm3": 10.0, "band_gap_eV": 0.0, "magnetic_order": "none"}, "notes_on_the_results": {"notes": ["Relaxed Pd₂ZrIn: space group Fm-3m, 4 atoms in the primitive cell, 17.39 Å³ per atom, 10.00 g/cm³", "Neighbours: Pd has 4 Zr at 2.83 Å, 4 In at 2.83 Å and 6 Pd at 3.26 Å. Zr has 8 Pd at 2.83 Å and 6 In at 3.26 Å. In has 8 Pd at 2.83 Å and 6 Zr at 3.26 Å.", "Elemental Zr couldn't be calculated in AM05, so there is no formation energy.", "Magnetism: no moments. No lower state came from starting with parallel spins.", "Band gap (AM05): none, so it is a metal. The density of states at the Fermi level, averaged over about 0.1 eV, is 0.69 per eV per atom."]}, "run_times": {"this_calculation": ["VASP, AM05 single point, 3 runs (4 atoms, light settings): from 14 s (7×7×7 k-mesh) to 22 s (7×7×7 k-mesh, spin-polarised) on 16 vCPUs, summing to 57 s.", "The learned potential PET-OMat, finite-difference Hessian to precondition DFT's relaxation, 2 runs (4 atoms): 9 to 10 s each on 4 vCPUs (Intel Xeon).", "VASP, AM05 relaxation, 2 runs (4 atoms, 3 steps): 60 s (7×7×7 k-mesh) and 67 s (12×12×12 k-mesh) on 16 vCPUs.", "VASP, AM05 single point with band energies (4 atoms, 9×9×9 k-mesh, bands at 72 k-points): 32 s on 16 vCPUs (Intel Xeon).", "Together these used 59 vCPU-minutes."]}}